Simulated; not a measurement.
{"film": "amorphous In–Ga–Zn oxide (In:Ga:Zn = 3:2:1)", "defect": "one added H", "method": "Plane-wave PAW DFT in VASP 6.6.1, with the potentials In_d, Ga_d_GW, Zn, O and H, at 450 eV, in a periodic amorphous cell of about 72 metal atoms, made self-consistent at the one k-point (¼, ¼, ¼). Each run begins with a rough one in PBEsol, which in a charged cell gives a BRMIX warning, as it starts from neutral atoms. Every run is a single point at a structure that r²SCAN relaxed in our DFT code, in a cell that a learned potential had quenched. A defect's structure is a minimum from a search about one site. It needn't be the lowest there, nor its charge the stable one. The cell has one defect for about 100 O, and a uniform background cancels any charge. Its O are matched to the perfect film's by the least movement, which also names any vacant site, and a distance from the defect is from the nearest of that site and its H. r²SCAN and LAK are meta-GGAs, and HSE06 is a screened hybrid. A shift is a core electron's binding energy, as XPS sees it, less its element's mean in the perfect cell. An initial-state shift has no hole, and is that of the depth of r²SCAN's 1s level, for the metals too. A shift with the hole comes from the cost in total energy of taking an electron from one atom's O 1s, In 3d, Ga 2p or Zn 2p shell and out of the cell, while the valence electrons relax, without spin, and the atoms and the other core electrons are held. That cost less the 1s level's depth is set against its mean over eight O, or two atoms of that metal, drawn at random from the perfect cell, and the difference is added to the initial-state shift. A defect's cell is aligned with the perfect one on the levels of the half of the atoms that lie furthest from the defect. The atoms described are any hydroxyl's O, the nearest metal to any H on metal and, where electrons are trapped, the nearby metal or pair of metals whose spheres gain most s electrons in r²SCAN. Beside an H, those must also match the metals that hold the electrons in our DFT code. If that leaves no O or no metal, the most changed one is added, which is that within 4 Å whose 1s level the defect moves most, up or down. In, Ga and Zn count as bonded to O within 2.65, 2.35 and 2.5 Å, and to H within 2.45, 2.2 and 2.25, and H to O within 1.3.", "film's_making": "The film is modelled by 8 cubic, periodic and stoichiometric cells of 174 atoms, with no surface and no hydrogen of their own. A learned potential cooled each from a melt, at 10 K/ps from 1,900 to 700 K, at no pressure. r²SCAN relaxed the cells to zero pressure, though a cube keeps a shear stress of about 1 GPa, and aged them: it put a vacancy (neutral, and +2) or a proton at each O, or a hydride beside each metal atom, relaxed, undid that and relaxed again, and kept any form that was over 0.04 eV lower with no O–O or metal–metal bond. A wider search can still find lower ones. A sputtered or ALD film isn't made so, and its structure may differ.", "known_errors": "An initial-state shift can have the wrong sign beside a defect: in our first 450 or so defects, r²SCAN's hole added 0.4 to 1.0 eV at a hydroxyl, and took 0.3 to 1.0 eV from a metal with trapped electrons, 0.2 ± 0.1 from a hydride's metal and 0.1 ± 0.2 from an O beside a vacancy. Beside a charged defect that was alone, with no free carriers, the shifts would be roughly 0.2 eV higher for each positive charge and lower for each negative one, which can be 100% of them, and that isn't added. The few drawn atoms leave the zero of the shifts with a hole unsure by about 0.04 eV, or 8% of a shift of 0.5 eV. In five defects' cells, a cutoff of 600 eV or four k-points moved r²SCAN's shifts by at most 0.01 eV, or 2% of their mean size. Between gases, such shifts were within about 5% of those of PySCF with all electrons, though each metal had only two or three gases. No larger cell was tried, and no second code has repeated a film.", "lab_check": "Against hydroxyls' measured O 1s shifts in eight crystalline hydroxides and oxyhydroxides, r²SCAN's were 14% (0.16 eV) off on average, mostly too small, which passes our bar of 25%. LAK's and HSE06's were 12% off. In amorphous InGaZnO₄, ZnGa₂O₄ and ZnAl₂O₄, seven separations of O 1s from a metal's line, less the same in that metal's own oxide, were 92% (0.23 eV) off in r²SCAN, which misses that bar, though the sources themselves scatter by 0.1 to 0.3 eV. The shifts of metal–metal bonds in GaSe and InSe had the right sign and were 33% too small, but are too few for a test. No shift at a vacancy or a hydride was checked.", "series": "XPS shifts: added H atoms in amorphous In–Ga–Zn oxide (In:Ga:Zn = 3:2:1)", "cell": {"name": "cell 1, site 94", "atoms_with_no_defect": "In36 Ga24 Zn12 O102", "side_Å": 13.07, "film's_density_g/cm³": 6.15}, "charge": "−1", "hydrogen_is": "H on metal", "atoms_within_4_Å_of_the_defect_or_described_below,_by_their_numbers_in_this_cell,_xyz_in_Å": "H 174: 0.00 0.00 0.00; Zn 71: 0.73 0.71 -1.40; In 31: -1.11 -0.65 1.51; O 123: -1.30 1.68 -1.34; O 131: 0.83 -1.28 2.07; O 121: -2.76 -0.79 0.17; Ga 58: -2.75 0.60 -0.99; O 90: 2.56 -0.30 -1.58; O 87: -0.94 -3.05 0.05; In 16: 0.89 -3.03 0.92; O 95: 1.62 2.46 -1.51; O 142: -1.99 1.01 2.48; O 144: 0.45 0.05 -3.32; Zn 66: -0.59 3.32 -0.21; Ga 55: 2.34 -0.29 2.52; O 137: 3.35 -0.15 1.06; O 161: 0.83 3.43 1.12; O 84: -2.32 -1.42 -2.58; Ga 44: -0.71 -1.35 -3.45; O 94: 0.48 -2.63 -2.79", "about_this_form": ["This form came from a search for H on metal, which usually isn't the lowest at this charge: in r²SCAN a hydroxyl beside a metal–metal bond is often lower.", "The film doesn't go back once this defect is undone, so its changes include a lasting rearrangement."], "atoms": [{"line": "O 1s of atom 90", "is": "the most changed O within 4 Å", "neighbours_(and_how_many_O_each_metal_has)": "Zn at 2.09 Å (4 O), In at 2.13 Å (6 O), In at 2.15 Å (5 O), In at 2.23 Å (6 O)", "from_the_defect_Å": 3.03, "in_the_perfect_film": "Zn at 2.02 Å (4 O), In at 2.16 Å (5 O), In at 2.21 Å (6 O), In at 2.34 Å (5 O)", "moved_from_there_Å": 1.21, "initial-state_shift_in_r²SCAN_eV": -0.49, "of_which_the_change_from_the_perfect_film_eV": -0.4, "shift_with_the_hole_eV": {"r²SCAN": -0.69, "LAK": -0.73, "HSE06": -0.72}}, {"line": "Zn 2p of atom 71", "is": "the nearest metal to an H on metal", "neighbours": "O at 1.97, 2.04, 2.09 and 2.25 Å; H at 1.73 Å; nearest metal Zn at 3.16 Å", "from_the_defect_Å": 1.73, "in_the_perfect_film": "O at 1.94, 2.02, 2.02 and 2.03 Å; nearest metal In at 3.08 Å", "moved_from_there_Å": 0.11, "initial-state_shift_in_r²SCAN_eV": 0.11, "of_which_the_change_from_the_perfect_film_eV": 0.06, "shift_with_the_hole_eV": {"r²SCAN": -0.2, "LAK": -0.21, "HSE06": -0.22}}], "other_atoms_within_4_Å": {"columns": "the atom (and its neighbours), its distance from the defect in Å, its initial-state shift in r²SCAN, and the change in that from the perfect film, in eV", "rows": ["In 31 (4 O and 1 H, was 5 O) 1.99 0.36 0.02", "O 123 (InGaZn2) 2.51 -0.01 -0.35", "O 131 (In2Ga) 2.57 0.11 -0.35", "O 121 (In2Ga) 2.87 0.37 -0.16", "Ga 58 (4 O) 2.99 0.33 -0.01", "O 87 (In3) 3.19 -0.18 -0.03", "In 16 (4 O, was 5 O) 3.29 0.26 0.04", "O 95 (InGaZn) 3.31 -0.24 -0.07", "O 142 (In2Ga) 3.34 0.24 0.11", "O 144 (InGaZn2) 3.35 -0.01 0.07", "Zn 66 (4 O) 3.38 -0.37 0.20", "Ga 55 (4 O) 3.45 -0.04 -0.17", "O 137 (InGa2) 3.52 -0.12 -0.19", "O 161 (In2Zn) 3.70 -0.62 0.08", "O 84 (InGa2) 3.74 0.52 0.37", "Ga 44 (4 O, was 5 O) 3.77 -0.09 0.07", "O 94 (In2Ga) 3.86 -0.23 0.36"]}, "initial-state_shifts_in_r²SCAN_of_the_cell's_102_O": {"mean_change_from_the_perfect_film_of_the_12_within_4_Å_eV": -0.05, "greatest_eV": {"here": 0.86, "at_the_same_sites_in_the_perfect_film": 1.12}, "number_over_+0.8_eV": {"here": 2, "at_the_same_sites_in_the_perfect_film": 1}}, "rough_addition_to_the_shifts_beside_the_defect_if_it_were_alone,_with_no_background_or_free_carriers,_as_a_point_charge_in_the_film's_calculated_static_permittivity_eV": -0.18, "mean_seconds_for_one_hole_on_16_vCPUs,_with_the_last_two_starting_from_r²SCAN's_orbitals": {"the start in PBEsol": 240, "r²SCAN": 394, "LAK": 524, "HSE06": 2970}, "run_times": ["r²SCAN ground state, with core levels and field gradients, in VASP, 2 runs (174 to 175 atoms): 734 to 1,157 s each on 16 vCPUs (AMD EPYC, Intel Xeon).", "single points with a core hole in r²SCAN, then LAK, then HSE06, in VASP, 2 runs (175 atoms): 3,963 to 4,296 s each on 16 vCPUs (AMD EPYC, Intel Xeon).", "LAK ground state, with core levels and field gradients, in VASP (175 atoms): 982 s on 16 vCPUs (AMD EPYC).", "HSE06 ground state, with core levels and field gradients, in VASP (175 atoms): 3,429 s on 16 vCPUs (AMD EPYC)."]}